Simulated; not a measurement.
{"formula": "La2Ni2O5", "space_group": "P4_2/m", "property": "relaxed structure and formation energy", "method": {"name": "r²SCAN+U (U = 2.4 eV on Ni)", "program": "dft", "known_error": "On oxides and halides with a U in our tests, it missed measured formation enthalpies by 0.03 eV per atom and volumes by 1% on average. Its competing phases and elements may have used any of our builds. Put on one zero, their energies agreed within 0.13 meV per atom in nine of ten, but about one magnetic run in fifty ended in another state."}, "notes": ["A learned potential took the relaxation's first steps, and DFT finished it. No distortion of lower symmetry was looked for, except any that an order of spins or orbitals brings, so the crystal may be unstable against one.", "The hull is built from a list of measured and predicted phases of these elements, in the same method. Most of those were relaxed by a learned potential and then loosely by DFT, which in a few left the potential's cell as it was.", "The energies of the metals with a U, and of O₂, F₂ and Cl₂, each have a shift that is fitted to measured formation enthalpies.", "A label such as O1 counts that element's sites, in the structure's order.", "The formation energy is relative to double hcp La, Ni's fitted energy and O₂'s fitted energy.", "In a compound of low-spin Fe, Co or Ni without moments, the gap in r²SCAN+U can be too wide as well as too narrow."], "structure": {"cell": {"a": 6.631, "c": 5.386}, "sites": [["La", "4j", 0.1089, 0.27, 0], ["Ni", "4j", 0.4124, 0.6734, 0], ["O", "2e", 0, 0, 0.25], ["O", "8k", 0.2233, 0.5879, 0.2443]], "relaxed_in": "r²SCAN+U (U = 2.4 eV on Ni)", "before_relaxation": {"source": "a guess, made by putting other elements into another crystal's structure, and relaxing or resizing it with learned potentials", "space_group": "P4_2/m", "cell": {"a": 6.599, "c": 5.415}, "sites": [["La", "4j", 0.1082, 0.27, 0], ["Ni", "4j", 0.4101, 0.6777, 0], ["O", "2e", 0, 0, 0.25], ["O", "8k", 0.2209, 0.5885, 0.2439]]}}, "values": {"formation_energy_eV_per_atom": -2.496, "energy_above_hull_meV_per_atom": 148, "band_gap_eV": 1.91, "gap_is_direct": false, "least_direct_gap_eV": 1.95, "density_g_per_cm3": 6.66, "volume_Å3_per_atom": 13.16, "magnetic_order": "none", "dimensions_of_bonding": 3, "is_polar": false, "nearest_neighbours_Å": {"Ni–O": 1.9, "La–O": 2.35}, "neighbours": {"La": "8 O at 2.35 to 2.73 Å [LaO₈ cube]", "Ni": "4 O (2 at 1.90 and 2 at 1.93 Å) and 1 Ni at 2.58 Å [NiO₄ square]", "O1": "4 La at 2.35 Å", "O2": "2 Ni at 1.90 and 1.93 Å (116° apart) and 3 La (1 at 2.46, 1 at 2.60 and 1 at 2.73 Å)"}, "shortest_distances_of_other_pairs_Å": {"La–Ni": 3.2, "La–La": 3.37}, "lowest_mixture_of_other_formulas": [{"formula": "La2O3", "space_group": "P-3m1", "share_of_atoms": 0.556, "formation_energy_eV_per_atom": -3.771, "structure_is_from": "the Materials Project"}, {"formula": "NiO", "space_group": "Fm-3m", "share_of_atoms": 0.444, "formation_energy_eV_per_atom": -1.234, "structure_is_from": "the Materials Project"}], "energy_above_that_mixture_meV_per_atom": 148}, "notes_on_the_results": {"notes": ["Through its 8 O, La shares a face with 1 La, edges with 5 La and 5 Ni, and corners with 4 La and 2 Ni. Through its 4 O, Ni shares edges with 5 La, and corners with 2 La and 4 Ni (Ni–O–Ni 116°).", "Another structure of this formula, one from the Materials Project in space group Ima2, lies 72 meV per atom below the crystal. That structure has a formation energy of −2.567 eV per atom and 13.5 Å³ per atom, and is listed with 18 atoms in its primitive cell. On its own mesh of k-points, that structure's gap is 1.9 eV in r²SCAN+U (a full calculation may find another magnetic order, and a gap that differs by about 1 eV).", "Another structure of this formula, one from the Materials Project in space group C2/c, lies 56 meV per atom below the crystal.", "The relaxed crystal is itself among the listed phases, one built by analogy with a form of La₂Pd₂O₅.", "This is the lowest state found from six collinear starts. With the two compared states relaxed and with the full k-points, this state lies 255 meV per Ni below parallel spins. Of the final runs with clear moments, the lowest is antiferromagnetic, with moments of up to 1.6 μB, and lies 213 meV per Ni above the ground state.", "Occupations of the d shells' natural orbitals, out of 1 for each spin, with U = 2.4 eV on Ni: Ni, 0.99 × 2, 0.98, 0.92, 0.38 in both spins.", "A run that starts from free atoms' orbitals, with high parallel spins, ends instead in a metal with moments of 1.0 μB. That lies 59 meV per atom above the lowest state that a search of the orbitals finds, with both on a starting guess that a learned potential had relaxed and DFT hadn't.", "The band gap is indirect, from a point near k = (0.05, 0.23, 0.5) to Γ. The least direct gap lies at Γ. Here k is in the reciprocal axes of the conventional cell."]}, "run_times": {"relaxation_and_ground_state": ["The learned potential PET-OMat, first guess at the structure, which DFT may not use (18 atoms): 11 s on 4 vCPUs (AMD EPYC).", "r²SCAN+U single point, 10 runs (18 atoms): from 9 s (36 k-points, light settings) to 42 s (48 k-points, spin-polarised) on 4 vCPUs (AMD EPYC), summing to 5.2 min.", "r²SCAN+U single point, 4 runs (spin-polarised, light settings): from 18 s (18 atoms, 72 k-points) to 25 s (36 atoms, 45 k-points) on 16 vCPUs (AMD EPYC), summing to 86 s.", "r²SCAN+U search for the lowest filling of the orbitals (18 atoms, 3×3×3 k-mesh, spin-polarised, light settings): 4.1 min on 4 vCPUs (AMD EPYC).", "r²SCAN+U relaxation, 8 runs: from 14 s (18 atoms, 160 k-points, 5 steps) to 33 s (36 atoms, 16 k-points, spin-polarised, 8 steps) on 16 vCPUs (AMD EPYC), summing to 3.7 min.", "r²SCAN+U single point with band energies, 2 runs (18 atoms, 160 k-points): 9 s (bands at 62 k-points) and 10 s (bands at 34 k-points) on 16 vCPUs (AMD EPYC).", "r²SCAN+U single point with band energies (18 atoms, 160 k-points, bands at 10 k-points): 21 s on 4 vCPUs (AMD EPYC).", "Together these used 2.1 vCPU-hours."]}}